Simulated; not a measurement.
{"formula": "FeSc4Br5", "space_group": "P4_2/nnm", "property": "Bader charges", "method": {"name": "r²SCAN+rVV10, with Bader's analysis of the density", "program": "our DFT code", "known_error": "In our tests on over 100 crystals, our DFT code's and VASP's mean charges of an element differed by 0.01 e in the median, and by about 0.3 e at most, in perchlorates, where our DFT code's match a calculation with all the electrons."}, "notes": ["Sites are numbered by element in the order of the structure's list, and are given only where an element's atoms differ by 0.05 e or more.", "A Bader charge is not an oxidation state: in a salt it's usually smaller, and in an alloy it also counts how the atoms share the space.", "Our own script averages the atoms' charges, and gives any maximum of the density on a bond between two like atoms of a non-metal or metalloid to those atoms.", "The remaining notes are on the crystal's structure and ground state.", "Without a U, the gap in r²SCAN+rVV10 of a compound with moments on an open d shell can be several times too narrow.", "r²SCAN+rVV10 can choose the wrong magnetic order, or give one to a crystal that really has none."], "caution": "The crystal's structure or ground state is in some doubt; see the notes after the results.", "structure": {"origin_choice": 2, "cell": {"a": 10.946, "c": 15.996}, "sites": [["Fe", "8m", 0.1499, 0.8501, 0.1818], ["Sc", "8m", 0.1208, 0.8792, 0.341], ["Sc", "8m", 0.1373, 0.8627, 0.0282], ["Sc", "16n", 0.0709, 0.1346, 0.8254], ["Br", "8k", 0.1201, 0.1201, 0], ["Br", "8m", 0.1108, 0.8892, 0.8358], ["Br", "8m", 0.1223, 0.8777, 0.5157], ["Br", "16n", 0.1249, 0.1433, 0.3389]], "relaxed_in": "r²SCAN+rVV10", "starting_structure": "a calculated one from the Materials Project"}, "values": {"mean_charges_e": {"Fe": -2.29, "Sc": 1.52, "Br": -0.75}, "charges_of_unlike_sites_e": {"Sc1": 1.46, "Sc2": 1.54, "Sc3": 1.53}, "mean_basin_volumes_Å3": {"Fe": 26.1, "Sc": 11.9, "Br": 33.1}}, "ground_state": {"method": "r²SCAN+rVV10", "program": "our DFT code", "energy_above_hull_meV_per_atom": 0, "magnetic_order": "antiferromagnetic", "kind_of_order_is_decided_in_this_method": false}, "notes_on_the_results": {"notes": ["The remaining notes are on the crystal's structure and ground state.", "The magnetic order is undecided, since the lowest states are too close to rank with confidence."]}, "run_times": {"this_property": ["Our DFT code, r²SCAN+rVV10 single point with Bader charges, 2 runs (80 atoms, 36 k-points, spin-polarised): 27 to 34 min each on 16 vCPUs (Intel Xeon)."]}}